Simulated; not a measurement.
{"formula": "KCd2MoF8", "space_group": "P2/m", "property": "relaxed structure and formation energy", "method": {"name": "r²SCAN+U (U = 2.7 eV on Mo)", "program": "dft", "known_error": "On oxides and halides with a U in our tests, it missed measured formation enthalpies by 0.03 eV per atom and volumes by 1% on average. Its competing phases and elements may have used any of our builds. Put on one zero, their energies agreed within 0.13 meV per atom in nine of ten, but about one magnetic run in fifty ended in another state."}, "notes": ["The hull is built from a list of measured and predicted phases of these elements, in the same method. Most of those were relaxed by a learned potential and then loosely by DFT, which in a few left the potential's cell as it was.", "The energies of the metals with a U, and of O₂, F₂ and Cl₂, each have a shift that is fitted to measured formation enthalpies.", "In our tests on fluorides of Cr and Co, the method favoured the metal's higher valence by about 0.2 eV per metal atom, which bears on the energy above the hull.", "A label such as F1 counts that element's sites, in the structure's order.", "The formation energy is relative to bcc K, hcp Cd, Mo's fitted energy and F₂'s fitted energy.", "Our list of phases has no other structure of this formula, so none was compared.", "The gap in r²SCAN+U may be too narrow, but a U on Mo or W can also open a gap in a crystal that is really a metal.", "r²SCAN+U can choose the wrong magnetic order, or give one to a crystal that really has none."], "caution": "Some of these results are doubtful; see the notes after them.", "structure": {"cell": {"a": 4.949, "b": 7.195, "c": 5.211, "beta": 90.16}, "sites": [["K", "1a", 0, 0, 0], ["Cd", "2l", 0.5, 0.2497, 0.5], ["Mo", "1b", 0, 0.5, 0], ["F", "2m", 0.4057, 0, 0.7288], ["F", "2n", 0.3262, 0.5, 0.7396], ["F", "4o", 0.1555, 0.2972, 0.2366]], "relaxed_in": "r²SCAN+U (U = 2.7 eV on Mo)", "before_relaxation": {"source": "a calculated one from the Alexandria database", "space_group": "P2/m", "cell": {"a": 5.199, "b": 7.295, "c": 5.293, "beta": 90.73}, "sites": [["K", "1a", 0, 0, 0], ["Cd", "2l", 0.5, 0.2502, 0.5], ["Mo", "1b", 0, 0.5, 0], ["F", "2m", 0.355, 0, 0.698], ["F", "2n", 0.3002, 0.5, 0.7224], ["F", "4o", 0.1847, 0.296, 0.2138]]}}, "values": {"formation_energy_eV_per_atom": -2.656, "energy_above_hull_meV_per_atom": 59, "band_gap_eV": 2.7, "gap_is_direct": false, "least_direct_gap_eV": 2.81, "density_g_per_cm3": 4.58, "volume_Å3_per_atom": 15.46, "magnetic_order": "ferromagnetic", "kind_of_order_is_decided_in_this_method": false, "net_moment_μB_per_formula_unit": 3.0, "dimensions_of_bonding": 3, "is_polar": false, "nearest_neighbours_Å": {"Mo–F": 2.06, "Cd–F": 2.21, "K–F": 2.46}, "neighbours": {"K": "6 F (2 at 2.46 and 4 at 2.58 Å) [KF₆ octahedron, angles 68 to 112°; 2 more F at 3.26 Å]", "Cd": "6 F (4 at 2.21 and 2 at 2.36 Å) [CdF₆ octahedron, angles 71 to 107°]", "Mo": "6 F (4 at 2.06 and 2 at 2.11 Å) [MoF₆ octahedron, angles 84 to 96°]", "F1": "2 Cd at 2.21 Å (109° apart) and 1 K at 2.46 Å", "F2": "1 Mo at 2.11 Å and 2 Cd at 2.36 Å", "F3": "1 Mo at 2.06 Å, 1 Cd at 2.21 Å (Mo–F–Cd 140°) and 1 K at 2.58 Å"}, "shortest_distances_of_other_pairs_Å": {"Cd–Cd": 3.59, "K–Mo": 3.6}, "lowest_mixture_of_other_formulas": [{"formula": "CdF2", "space_group": "Fm-3m", "share_of_atoms": 0.5, "formation_energy_eV_per_atom": -2.509, "structure_is_from": "the Materials Project"}, {"formula": "KMoF4", "space_group": "Cmcm", "share_of_atoms": 0.5, "formation_energy_eV_per_atom": -2.921, "structure_is_from": "our own calculations"}], "energy_above_that_mixture_meV_per_atom": 59}, "notes_on_the_results": {"notes": ["DFT reaches this structure both by itself and after a learned potential has taken the relaxation's first steps. No distortion of lower symmetry was looked for, except any that an order of spins or orbitals brings, so the crystal may be unstable against one.", "Another state ties with parallel spins, which are shown by convention.", "The lowest orders that were compared lie within 1 meV per magnetic atom of each other, so in this method the crystal would order only below about 10 K, if at all, unless other pairs of spins couple more strongly.", "Through its 6 F, Cd shares edges with 2 Cd, and corners with 4 Mo. Through its 6 F, Mo shares corners with 8 Cd. That count leaves out K.", "The magnetic order is undecided, since the lowest states are too close to rank with confidence.", "The gap depends on the order: in r²SCAN+U and on the same k-points, another state, with opposed spins and no net moment, has a gap that is 0.06 eV wider.", "Occupations of the d shells' natural orbitals, out of 1 for each spin, with U = 2.7 eV on Mo: Mo, majority 0.98 × 3, 0.23, 0.22 and minority 0.20, 0.19, 0.09, 0.08 × 2.", "The band gap is indirect, from the zone-boundary point k = (0, 0.5, 0.5) to Γ. Both edges of the gap belong to the majority spin. The least direct gap within one spin lies at Γ. Here k is in the reciprocal axes of the conventional cell."]}, "run_times": {"relaxation_and_ground_state": ["The learned potential PET-MAD, first guess at the structure, which DFT may not use (12 atoms): 13 s on 4 vCPUs (Intel Xeon).", "r²SCAN+U single point, 9 runs (12 atoms): from 13 s (60 k-points, light settings) to 25 s (54 k-points, spin-polarised) on 4 vCPUs, summing to 2.7 min.", "r²SCAN+U single point, 9 runs (spin-polarised): from 7 s (24 atoms, 30 k-points, light settings) to 28 s (24 atoms, 112 k-points) on 16 vCPUs (Intel Xeon), summing to 1.9 min.", "r²SCAN+U relaxation, 3 runs (12 atoms, spin-polarised): from 11 s (60 k-points, 2 steps) to 14 s (60 k-points, 9 steps) on 16 vCPUs, summing to 37 s.", "r²SCAN+U single point with band energies, 2 runs (12 atoms, 224 k-points, spin-polarised): 17 s (bands at 20 k-points) and 21 s (bands at 124 k-points) on 16 vCPUs (Intel Xeon).", "Together these used 63 vCPU-minutes."]}}